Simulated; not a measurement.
{"subject": "Diffusion of O in place of N, with one N vacancy, along the Σ7 (321)[-111] symmetric tilt boundary of TiN (rock salt)", "series": ["Vacancies, alone or with a guest, diffusing along the Σ7 (321)[-111] symmetric tilt boundary of TiN (rock salt), in which the moving element changes", "Diffusion of O in place of N, with one N vacancy, along grain boundaries of TiN (rock salt), in which the boundary changes"], "method": "Plane-wave PAW r²SCAN, at a cutoff of 540 eV, with no spin–orbit coupling, zero-point energy, tunnelling or entropy. The periodic cell has 264 sites and one defect, 9.5 Å from its images. Its size is fixed, as are the atoms at its second boundary, 12.9 Å away. The perfect crystal's cell has 128 sites, and meshes that are about as dense. A learned potential proposed the defect's forms and the hops between them, some of several atoms at once, within about 4.5 Å of the boundary. An optimiser of ours then relaxed on r²SCAN's forces the forms that might be lowest, and the forms and saddles of the lowest routes, aiming at 0.03 eV/Å, on 4 k-points and with a Gaussian smearing of 0.25 eV. Those runs had no spin. For some lesser hop it found only a path that stays under the route's top, and no saddle. Hops in which atoms pass from site to site in a ring round the cell were left out. Each relaxed hop was traced from end to end, in steps that move no atom by more than about 1 Å, so a short one may have no points but its ends and its top. No frequencies were calculated. Each energy is a single point on 22 k-points, with a search for lower electronic states, extrapolated from a smearing of 0.15 eV. There the program solves a few k-points and interpolates to the rest, and the search's trials take a coarser mesh. The other methods are such single points on r²SCAN's deciding structures, on 22 k-points, scaled to their own volume of TiN: PBEsol (510 eV, lengths × 0.9931) and RPBE (510 eV, lengths × 1.01). Lengths, charges and moments are r²SCAN's. A route is a chain of hops that carries O on without end, at least partly along the named direction, and its migration barrier is its highest point over that defect's lowest form. A guest and its vacancy or extra atom travel together, within about half the cell's width, so routes on which they part are left out. Of the host's atoms only N was sent from site to site, so forms and routes with antisites weren't sought, though any that turned up count. They could raise or lower the barrier. Each migration barrier counts from the lowest state in its own cell, so where the boundary binds the mover it can have a higher one than the crystal and still carry more.", "known_errors": "In random cases without a gap, a second search, twice as hard and on another potential, changed the easiest direction's value by 0.03 eV on average (2% of the mean value), and by over 0.1 eV in 4 of 32, and the other direction's by 0.02 eV on average (1% of the mean value), and by over 0.1 eV in 3 of 32. In tests, mostly of metals' grain boundaries, a new search in a cell of about twice the area changed the easiest direction's value by 0.15 eV on average (8% of the mean value), and by over 0.1 eV in 7 of 12, and the other direction's by 0.13 eV on average (6% of the mean value), and by over 0.1 eV in 3 of 11. One ordered boundary or interface at 0 K isn't a real one, which is more disordered and has many routes.", "lab_check": "Too few measurements could be compared to pass or fail our migration barriers in conducting compounds. The mean error of r²SCAN was 1.56 eV for 3 loosely measured activation energies of guests in films of TiN (205% of their size, with all of ours too high). Such measurements disagree widely, and a film may have open gaps between its grains.", "clean_boundary": {"method": "r²SCAN", "crystal": "rock salt", "sigma": 7, "disorientation_deg": 38.21, "energy_J_m2": 2.45, "excess_volume_A": 0.44, "work_of_separation_J_m2": 2.92, "roomiest_hole_radius_A": 1.97, "roomiest_hole_radius_in_the_bulk_A": 1.83, "repeat_in_coincidence_cells": 1, "found_by": "A search of 1,508 trials on interatomic potentials, ranked by the learned PET-MAD, varied the grains' slide, the boundary's number of atoms and its repeat, at the crystal's composition. r²SCAN relaxed the lowest candidates, and this is the lowest of those that ended soundly, or the simplest that ties with it. Another form lies within 3% of its energy."}, "in_the_perfect_crystal": [{"defect": "O in place of N, with one N vacancy", "searched": {"PET-MAD": {"starts": 20, "forms": 9, "paths": 31}, "r²SCAN": {"forms": 6, "paths": 2}}, "forms": [{"form": "A", "O": {"neighbours_A": {"Ti": [2.2, 2.21, 2.21, 2.21, 2.21, 2.21]}, "next_atom_beyond_those_A": 2.98, "Voronoi_volume_A3": 10.6, "from_the_nearest_N_site_A": 0.0}, "emptiest_N_site_before_it_was_emptied": {"neighbours_A": {"Ti": [2.12, 2.12, 2.12, 2.12, 2.12, 2.12]}, "next_atom_beyond_those_A": 2.99, "Voronoi_volume_A3": 9.5}, "nearest_atom_to_that_site_now_A": 2.19, "O_to_that_A": 5.18, "over_the_lowest_form_eV": {"r²SCAN": 0.0}}, {"form": "B", "O": {"neighbours_A": {"Ti": [2.2, 2.2, 2.2, 2.2, 2.21, 2.21]}, "next_atom_beyond_those_A": 2.97, "Voronoi_volume_A3": 10.6, "from_the_nearest_N_site_A": 0.0}, "emptiest_N_site_before_it_was_emptied": {"neighbours_A": {"Ti": [2.12, 2.12, 2.12, 2.12, 2.12, 2.12]}, "next_atom_beyond_those_A": 2.99, "Voronoi_volume_A3": 9.5}, "nearest_atom_to_that_site_now_A": 2.18, "O_to_that_A": 5.99, "over_the_lowest_form_eV": {"r²SCAN": 0.02}}, {"form": "C", "O": {"neighbours_A": {"Ti": [2.18, 2.18, 2.2, 2.2, 2.21, 2.21]}, "next_atom_beyond_those_A": 2.97, "Voronoi_volume_A3": 10.5, "from_the_nearest_N_site_A": 0.0}, "emptiest_N_site_before_it_was_emptied": {"neighbours_A": {"Ti": [2.12, 2.12, 2.12, 2.12, 2.12, 2.12]}, "next_atom_beyond_those_A": 2.99, "Voronoi_volume_A3": 9.5}, "nearest_atom_to_that_site_now_A": 2.18, "O_to_that_A": 2.99, "over_the_lowest_form_eV": {"r²SCAN": 0.1}}, {"form": "D", "O": {"neighbours_A": {"Ti": [1.84, 1.84, 2.06, 2.06], "N": [2.32, 2.32]}, "next_atom_beyond_those_A": 3.03, "Voronoi_volume_A3": 10.5, "from_the_nearest_N_site_A": 1.59, "Bader_charge_e": -1.33}, "emptiest_N_site_before_it_was_emptied": {"neighbours_A": {"Ti": [2.12, 2.12, 2.12, 2.12, 2.12, 2.12]}, "next_atom_beyond_those_A": 2.99, "Voronoi_volume_A3": 9.5}, "nearest_atom_to_that_site_now_A": 1.6, "O_to_that_A": 1.6, "over_the_lowest_form_eV": {"r²SCAN": 2.69}}], "main_hops": [{"hop": 1, "between_forms": ["D", "C"], "atoms_that_move_A": [["O", 1.59]], "O_at_the_top": {"neighbours_A": {"Ti": [1.84, 1.84, 2.05, 2.29], "N": [2.39, 2.39]}, "next_atom_beyond_those_A": 2.9, "Voronoi_volume_A3": 10.8, "Bader_charge_e": -1.34}, "top_over_its_two_ends_eV": {"r²SCAN": [0.06, 2.65]}, "top_over_the_lowest_form_eV": {"r²SCAN": 2.75}}, {"hop": 2, "between_forms": ["C", "C"], "atoms_that_move_A": [["N", 2.95]], "N_at_the_top": {"neighbours_A": {"Ti": [1.82, 1.85, 1.99, 2.17]}, "next_atom_beyond_those_A": 2.38, "Voronoi_volume_A3": 10.5, "Bader_charge_e": -1.62}, "top_over_its_two_ends_eV": {"r²SCAN": [3.31, 3.31]}, "top_over_the_lowest_form_eV": {"r²SCAN": 3.41}}], "lowest_route_in_any_direction": {"hops_in_a_repeat": 5, "repeat_A": 3.0, "highest_hop": 2, "migration_barrier_eV": {"r²SCAN": 3.41, "PBEsol": 3.36, "RPBE": 3.01}}}], "at_the_boundary": [{"defect": "O in place of N, with one N vacancy", "searched": {"PET-MAD": {"starts": 292, "forms": 356, "paths": 919}, "r²SCAN": {"forms": 42, "paths": 25, "further_tops_looked_at": 30}}, "forms": [{"form": "A", "O": {"height_A": 0.05, "neighbours_A": {"Ti": [2.09, 2.09, 2.14, 2.17, 2.18]}, "next_atom_beyond_those_A": 2.79, "Voronoi_volume_A3": 11.1, "from_the_nearest_N_site_A": 0.07, "Bader_charge_e": -1.38}, "emptiest_N_site_before_it_was_emptied": {"height_A": 1.19, "neighbours_A": {"Ti": [1.96, 2.02, 2.02, 2.14, 2.28], "N": [2.45]}, "next_atom_beyond_those_A": 2.84, "Voronoi_volume_A3": 10.2}, "nearest_atom_to_that_site_now_A": 2.01, "O_to_that_A": 3.2, "over_the_lowest_form_eV": {"r²SCAN": 0.0}}, {"form": "B", "O": {"height_A": 0.06, "neighbours_A": {"Ti": [2.07, 2.11, 2.12, 2.19, 2.19]}, "next_atom_beyond_those_A": 2.78, "Voronoi_volume_A3": 11.2, "from_the_nearest_N_site_A": 0.06, "Bader_charge_e": -1.38}, "emptiest_N_site_before_it_was_emptied": {"height_A": 1.26, "neighbours_A": {"Ti": [1.97, 2.01, 2.03, 2.14, 2.2], "N": [2.45]}, "next_atom_beyond_those_A": 2.84, "Voronoi_volume_A3": 10.0}, "nearest_atom_to_that_site_now_A": 2.0, "O_to_that_A": 3.17, "over_the_lowest_form_eV": {"r²SCAN": 0.03}}, {"form": "C", "O": {"height_A": 0.03, "neighbours_A": {"Ti": [2.09, 2.09, 2.15, 2.16, 2.18]}, "next_atom_beyond_those_A": 2.79, "Voronoi_volume_A3": 11.2, "from_the_nearest_N_site_A": 0.07, "Bader_charge_e": -1.38}, "emptiest_N_site_before_it_was_emptied": {"height_A": 1.19, "neighbours_A": {"Ti": [1.96, 2.02, 2.02, 2.14, 2.28], "N": [2.45]}, "next_atom_beyond_those_A": 2.84, "Voronoi_volume_A3": 10.2}, "nearest_atom_to_that_site_now_A": 1.99, "O_to_that_A": 3.19, "over_the_lowest_form_eV": {"r²SCAN": 0.06}}, {"form": "D", "O": {"height_A": 1.36, "neighbours_A": {"Ti": [2.01, 2.04, 2.05, 2.07]}, "next_atom_beyond_those_A": 2.54, "Voronoi_volume_A3": 11.2, "from_the_nearest_N_site_A": 0.17, "Bader_charge_e": -1.34}, "emptiest_N_site_before_it_was_emptied": {"height_A": 0.33, "neighbours_A": {"Ti": [2.05, 2.14, 2.17, 2.32, 2.45, 2.62]}, "next_atom_beyond_those_A": 2.92, "Voronoi_volume_A3": 12.1}, "nearest_atom_to_that_site_now_A": 2.15, "O_to_that_A": 2.97, "over_the_lowest_form_eV": {"r²SCAN": 0.19}}, {"form": "E", "O": {"height_A": 1.29, "neighbours_A": {"Ti": [2.01, 2.02, 2.03, 2.07]}, "next_atom_beyond_those_A": 2.51, "Voronoi_volume_A3": 11.3, "from_the_nearest_N_site_A": 0.17, "Bader_charge_e": -1.35}, "emptiest_N_site_before_it_was_emptied": {"height_A": 0.05, "neighbours_A": {"Ti": [2.02, 2.02, 2.06, 2.13, 2.14]}, "next_atom_beyond_those_A": 2.81, "Voronoi_volume_A3": 10.5}, "nearest_atom_to_that_site_now_A": 2.09, "O_to_that_A": 3.14, "over_the_lowest_form_eV": {"r²SCAN": 0.55}}, {"form": "F", "O": {"height_A": 1.37, "neighbours_A": {"Ti": [2.0, 2.03, 2.05, 2.05]}, "next_atom_beyond_those_A": 2.53, "Voronoi_volume_A3": 11.1, "from_the_nearest_N_site_A": 0.24, "Bader_charge_e": -1.33}, "emptiest_N_site_before_it_was_emptied": {"height_A": 1.52, "neighbours_A": {"Ti": [2.02, 2.08, 2.15, 2.16, 2.2, 2.22]}, "next_atom_beyond_those_A": 2.81, "Voronoi_volume_A3": 9.7}, "nearest_atom_to_that_site_now_A": 2.05, "O_to_that_A": 4.12, "over_the_lowest_form_eV": {"r²SCAN": 0.85}}], "main_hops": [{"hop": 1, "between_forms": ["C", "E"], "atoms_that_move_A": [["O", 3.15]], "O_at_the_top": {"height_A": 0.84, "neighbours_A": {"Ti": [1.86, 1.93]}, "next_atom_beyond_those_A": 2.38, "Voronoi_volume_A3": 12.1, "Bader_charge_e": -1.28}, "top_over_its_two_ends_eV": {"r²SCAN": [2.68, 2.2]}, "top_over_the_lowest_form_eV": {"r²SCAN": 2.74}}, {"hop": 2, "between_forms": ["one that isn't listed", "F"], "atoms_that_move_A": [["N", 2.72]], "N_at_the_top": {"height_A": 0.42, "neighbours_A": {"Ti": [1.87, 1.93]}, "next_atom_beyond_those_A": 2.16, "Voronoi_volume_A3": 12.3, "Bader_charge_e": -1.73}, "top_over_the_lowest_form_eV": {"r²SCAN": 2.85}}, {"hop": 3, "between_forms": ["one that isn't listed", "one that isn't listed"], "atoms_that_move_A": [["N", 2.84]], "N_at_the_top": {"height_A": 0.14, "neighbours_A": {"Ti": [1.91, 1.92]}, "next_atom_beyond_those_A": 2.47, "Voronoi_volume_A3": 13.5, "Bader_charge_e": -1.64}, "top_over_the_lowest_form_eV": {"r²SCAN": 2.88}}, {"hop": 4, "between_forms": ["one that isn't listed", "C"], "atoms_that_move_A": [["N", 3.06]], "N_at_the_top": {"height_A": 1.24, "neighbours_A": {"Ti": [1.8, 1.84]}, "next_atom_beyond_those_A": 2.1, "Voronoi_volume_A3": 11.5, "Bader_charge_e": -1.6}, "top_over_the_lowest_form_eV": {"r²SCAN": 2.91}}, {"hop": 5, "between_forms": ["D", "F"], "atoms_that_move_A": [["N", 3.14]], "N_at_the_top": {"height_A": 0.81, "neighbours_A": {"Ti": [1.81, 1.86, 2.08]}, "next_atom_beyond_those_A": 2.62, "Voronoi_volume_A3": 13.0, "Bader_charge_e": -1.59}, "top_over_its_two_ends_eV": {"r²SCAN": [2.74, 2.08]}, "top_over_the_lowest_form_eV": {"r²SCAN": 2.93}}], "lowest_route_along_[-111]": {"hops_in_a_repeat": 21, "repeat_A": {"[-111]": 4.89, "[1-45]": 4.57}, "highest_hop": 5, "migration_barrier_eV": {"r²SCAN": 2.93, "PBEsol": 3.16, "RPBE": 2.49}}, "lowest_route_along_[1-45]": {"hops_in_a_repeat": 21, "repeat_A": {"[-111]": 4.89, "[1-45]": 4.57}, "highest_hop": 5, "migration_barrier_eV": {"r²SCAN": 2.93, "PBEsol": 3.16, "RPBE": 2.49}}}], "result": {"in the perfect crystal": {"migration_barrier_eV": {"r²SCAN": 3.41, "PBEsol": 3.36, "RPBE": 3.01}}, "along [-111]": {"migration_barrier_eV": {"r²SCAN": 2.93, "PBEsol": 3.16, "RPBE": 2.49}}, "along [1-45]": {"migration_barrier_eV": {"r²SCAN": 2.93, "PBEsol": 3.16, "RPBE": 2.49}}, "segregation_energy_eV_negative_if_bound": {"r²SCAN": -1.14, "PBEsol": -1.24, "RPBE": -0.95}, "easiest_top_over_the_lowest_state_in_the_perfect_crystal_eV": {"r²SCAN": 1.79, "PBEsol": 1.92, "RPBE": 1.54}, "easiest_direction_less_the_perfect_crystal_eV": {"r²SCAN": -0.48, "PBEsol": -0.2, "RPBE": -0.52}, "agreement": "The methods agree on the sign. In r²SCAN, PBEsol and RPBE the migration barrier is lower along the boundary. They span 0.32 eV, or 62% of the largest.", "with_the_segregation_energy_counted": {"about": "That difference plus the segregation energy is the change in the activation energy of the flux that this defect carries, while it's dilute and in equilibrium with the perfect crystal. A strongly bound one soon fills its sites, and then gains less. Another defect may carry more.", "easiest_direction_less_the_perfect_crystal_eV": {"r²SCAN": -1.61, "PBEsol": -1.44, "RPBE": -1.47}, "agreement": "The methods agree on the sign. In r²SCAN, PBEsol and RPBE that flux has a lower activation energy along the boundary. They span 0.17 eV, or 11% of the largest."}, "log10_rates": {"about": "The common logarithm of (kT/h) exp(−E/kT), per second, with that migration barrier as E. The prefactor is assumed, and entropies and correlation are left out, so it may be off by a few powers of ten. It's for a defect that is already there.", "at_100_C": {"easiest direction": {"r²SCAN": -26.7, "PBEsol": -29.8, "RPBE": -20.7, "spread": 9.1}, "perfect crystal": {"r²SCAN": -33.2, "PBEsol": -32.5, "RPBE": -27.8, "spread": 5.4}}, "at_400_C": {"easiest direction": {"r²SCAN": -8.8, "PBEsol": -10.5, "RPBE": -5.5, "spread": 5.0}, "perfect crystal": {"r²SCAN": -12.4, "PBEsol": -12.0, "RPBE": -9.4, "spread": 3.0}}}}, "structures": {"of": "O in place of N, with one N vacancy, at the boundary, relaxed in r²SCAN", "cell_A": [[9.7738, -4.5713, 0.0], [2.4435, 9.1426, 0.0], [0.0, 0.0, 25.7566]], "boundary_at_z_A": 12.88, "symbols": "Ti Ti Ti Ti Ti Ti Ti Ti Ti Ti Ti Ti Ti Ti Ti Ti Ti Ti N N N N N N N N N N N N N N N N N N Ti Ti Ti Ti Ti Ti Ti Ti Ti Ti Ti Ti Ti Ti Ti Ti Ti Ti Ti Ti Ti Ti Ti Ti Ti Ti Ti Ti Ti Ti Ti Ti Ti Ti Ti Ti Ti Ti Ti Ti Ti Ti Ti Ti Ti Ti Ti Ti Ti Ti Ti Ti Ti Ti Ti Ti Ti Ti Ti Ti Ti Ti Ti Ti Ti Ti Ti Ti Ti Ti Ti Ti Ti Ti Ti Ti Ti Ti Ti Ti Ti Ti Ti Ti Ti Ti Ti Ti Ti Ti Ti Ti Ti Ti Ti Ti Ti Ti Ti Ti Ti Ti Ti Ti Ti Ti Ti Ti Ti Ti Ti Ti Ti Ti N N N N N N N N N N N N N N N N N N N N N N N N N N N N N N N N N N N N N N N N N N N N N N N N N N N N N N N N N N N N N N N N N N N N N N N N N N N N N N N N N N N N N N N N N N N N N N N N N N N N N N N N N N N N N N N N O", "lowest_form_A": [[2.5, 2.85, 1.23], [0.11, 4.41, 1.47], [0.14, 4.35, 24.16], [2.49, 2.67, 24.47], [2.75, 5.68, 25.68], [2.63, 8.56, 25.68], [9.83, 2.85, 1.23], [7.44, 4.41, 1.47], [7.47, 4.35, 24.16], [9.82, 2.67, 24.47], [10.08, 5.68, 25.68], [9.96, 8.56, 25.68], [7.38, 7.42, 1.23], [5.0, 8.98, 1.47], [5.02, 8.92, 24.16], [7.38, 7.24, 24.47], [7.64, 10.25, 25.68], [7.51, 13.14, 25.68], [-1.25, 2.78, 1.19], [3.69, 4.46, 1.52], [3.72, 4.38, 24.13], [-1.21, 2.72, 24.5], [-1.03, 5.62, 25.43], [1.4, 4.03, 25.71], [6.08, 2.78, 1.19], [11.02, 4.46, 1.52], [11.05, 4.38, 24.13], [6.12, 2.72, 24.5], [6.3, 5.62, 25.43], [8.72, 4.03, 25.71], [3.64, 7.35, 1.19], [8.58, 9.03, 1.52], [8.61, 8.95, 24.13], [3.68, 7.29, 24.5], [3.85, 10.19, 25.43], [6.28, 8.6, 25.71], [-0.12, 1.53, 2.2], [2.42, 7.71, 2.75], [2.38, 4.82, 3.25], [-0.06, 6.4, 3.9], [-0.02, 3.49, 4.38], [-0.02, 0.52, 5.01], [2.43, 6.72, 5.57], [2.44, 3.79, 6.12], [-0.04, 5.42, 6.71], [-0.03, 2.5, 7.22], [2.41, 8.7, 7.84], [2.39, 5.77, 8.42], [2.43, 2.83, 8.91], [-0.01, 4.41, 9.57], [-0.02, 1.51, 10.05], [2.5, 7.66, 10.68], [2.39, 4.8, 11.24], [-0.07, 6.42, 11.59], [-0.33, 3.36, 12.82], [-0.16, 0.56, 12.83], [-0.03, 6.41, 14.08], [2.35, 4.62, 14.42], [2.4, 7.71, 15.0], [0.05, 1.44, 15.62], [0.04, 4.35, 16.1], [2.5, 2.74, 16.76], [2.46, 5.67, 17.22], [2.48, 8.6, 17.85], [0.01, 2.42, 18.44], [0.02, 5.34, 18.98], [2.49, 3.72, 19.58], [2.47, 6.65, 20.08], [0.04, 0.44, 20.69], [0.05, 3.37, 21.27], [0.01, 6.31, 21.77], [2.48, 4.74, 22.44], [2.48, 7.63, 22.91], [0.02, 1.45, 23.6], [7.21, 1.53, 2.2], [9.75, 7.71, 2.75], [9.71, 4.82, 3.25], [7.27, 6.4, 3.9], [7.31, 3.49, 4.39], [7.3, 0.52, 5.01], [9.76, 6.72, 5.58], [9.76, 3.79, 6.12], [7.29, 5.43, 6.72], [7.3, 2.5, 7.22], [9.74, 8.7, 7.83], [9.74, 5.76, 8.42], [9.78, 2.83, 8.93], [7.31, 4.39, 9.6], [7.31, 1.51, 10.04], [9.77, 7.7, 10.74], [9.66, 4.79, 11.3], [7.32, 6.48, 11.61], [7.05, 3.46, 12.82], [7.18, 0.58, 12.82], [7.25, 6.29, 14.11], [9.68, 4.74, 14.35], [9.88, 7.61, 15.07], [7.35, 1.42, 15.62], [7.38, 4.33, 16.11], [9.84, 2.72, 16.75], [9.79, 5.64, 17.25], [9.8, 8.63, 17.87], [7.36, 2.42, 18.44], [7.33, 5.35, 18.98], [9.82, 3.72, 19.57], [9.8, 6.65, 20.09], [7.37, 0.44, 20.68], [7.38, 3.37, 21.28], [7.34, 6.3, 21.77], [9.81, 4.74, 22.44], [9.81, 7.62, 22.91], [7.35, 1.45, 23.6], [4.77, 6.1, 2.21], [7.31, 12.28, 2.76], [7.27, 9.39, 3.25], [4.82, 10.98, 3.9], [4.87, 8.06, 4.39], [4.87, 5.09, 5.01], [7.32, 11.3, 5.57], [7.32, 8.36, 6.12], [4.85, 9.99, 6.71], [4.85, 7.07, 7.24], [7.29, 13.28, 7.85], [7.29, 10.34, 8.4], [7.32, 7.4, 8.93], [4.87, 8.98, 9.58], [4.87, 6.09, 10.08], [7.33, 12.26, 10.74], [7.24, 9.38, 11.29], [4.86, 11.06, 11.6], [4.74, 8.14, 12.69], [4.74, 5.13, 12.79], [4.84, 10.85, 14.1], [7.24, 9.3, 14.36], [7.44, 12.19, 15.04], [4.91, 6.01, 15.62], [4.92, 8.88, 16.09], [7.38, 7.32, 16.75], [7.34, 10.23, 17.26], [7.32, 13.2, 17.84], [4.9, 6.98, 18.43], [4.9, 9.92, 18.97], [7.37, 8.28, 19.57], [7.36, 11.22, 20.09], [4.93, 5.01, 20.68], [4.94, 7.94, 21.27], [4.9, 10.88, 21.78], [7.37, 9.31, 22.44], [7.37, 12.2, 22.91], [4.91, 6.02, 23.6], [1.2, 6.07, 2.16], [1.18, 3.14, 2.73], [-1.24, 4.78, 3.27], [3.64, 6.4, 3.87], [3.63, 3.47, 4.43], [1.19, 5.11, 4.99], [1.19, 2.17, 5.57], [-1.25, 3.8, 6.12], [3.64, 5.43, 6.71], [1.2, 7.06, 7.24], [1.19, 4.12, 7.82], [1.2, 1.19, 8.38], [-1.25, 2.82, 8.96], [3.63, 4.45, 9.56], [1.21, 6.09, 10.08], [1.17, 3.16, 10.65], [-1.25, 4.76, 11.27], [3.64, 6.43, 11.78], [3.47, 3.52, 12.58], [-1.23, 4.69, 14.39], [1.23, 3.07, 15.03], [1.28, 5.99, 15.55], [3.66, 4.36, 16.11], [-1.2, 2.74, 16.73], [-1.19, 5.67, 17.29], [1.25, 4.04, 17.85], [1.26, 6.97, 18.42], [3.69, 5.35, 18.97], [-1.19, 3.72, 19.57], [1.25, 2.08, 20.1], [1.26, 5.02, 20.69], [1.25, 7.96, 21.24], [3.71, 6.32, 21.82], [-1.18, 4.7, 22.4], [1.26, 3.06, 22.93], [1.28, 5.99, 23.51], [8.53, 6.07, 2.16], [8.51, 3.14, 2.73], [6.1, 4.78, 3.27], [10.98, 6.4, 3.87], [10.96, 3.47, 4.43], [8.52, 5.11, 5.0], [8.52, 2.17, 5.57], [6.08, 3.8, 6.13], [10.97, 5.42, 6.71], [8.53, 7.06, 7.25], [8.52, 4.12, 7.84], [8.54, 1.18, 8.38], [6.07, 2.82, 8.96], [10.96, 4.44, 9.56], [8.54, 6.08, 10.07], [8.52, 3.14, 10.67], [6.06, 4.76, 11.29], [11.0, 6.42, 11.63], [10.83, 3.44, 12.97], [8.39, 5.12, 12.84], [11.02, 6.37, 14.06], [6.07, 4.68, 14.39], [8.56, 3.08, 15.04], [8.58, 6.01, 15.6], [11.01, 4.36, 16.12], [6.12, 2.74, 16.73], [6.12, 5.67, 17.28], [8.58, 4.04, 17.85], [8.59, 6.97, 18.42], [11.03, 5.34, 18.98], [6.13, 3.72, 19.55], [8.58, 2.08, 20.1], [8.59, 5.02, 20.68], [8.58, 7.96, 21.25], [11.04, 6.32, 21.82], [6.16, 4.7, 22.4], [8.59, 3.06, 22.93], [8.61, 5.99, 23.51], [6.08, 10.64, 2.16], [6.07, 7.71, 2.73], [3.65, 9.36, 3.27], [8.53, 10.97, 3.87], [8.52, 8.04, 4.43], [6.08, 9.68, 4.99], [6.07, 6.74, 5.58], [3.64, 8.37, 6.12], [8.52, 10.0, 6.71], [6.09, 11.63, 7.24], [6.08, 8.69, 7.84], [6.09, 5.76, 8.4], [3.64, 7.39, 8.97], [8.52, 9.01, 9.54], [6.09, 10.66, 10.06], [6.05, 7.73, 10.69], [3.62, 9.33, 11.26], [8.57, 11.0, 11.62], [8.39, 8.1, 12.55], [6.0, 9.74, 12.82], [8.59, 10.94, 14.06], [3.65, 9.22, 14.36], [6.11, 7.65, 15.01], [6.15, 10.56, 15.6], [8.57, 8.93, 16.13], [3.67, 7.31, 16.68], [3.7, 10.24, 17.3], [6.13, 8.61, 17.85], [6.14, 11.54, 18.43], [8.58, 9.92, 18.98], [3.7, 8.29, 19.56], [6.13, 6.65, 20.1], [6.15, 9.59, 20.69], [6.14, 12.53, 21.24], [8.6, 10.89, 21.82], [3.71, 9.27, 22.4], [6.15, 7.63, 22.93], [6.17, 10.56, 23.51], [1.06, 5.04, 12.83]], "top_of_the_easiest_route_A": [[2.5, 2.85, 1.23], [0.11, 4.41, 1.47], [0.14, 4.35, 24.16], [2.49, 2.67, 24.47], [2.75, 5.68, 25.68], [2.63, 8.56, 25.68], [9.83, 2.85, 1.23], [7.44, 4.41, 1.47], [7.47, 4.35, 24.16], [9.82, 2.67, 24.47], [10.08, 5.68, 25.68], [9.96, 8.56, 25.68], [7.38, 7.42, 1.23], [5.0, 8.98, 1.47], [5.02, 8.92, 24.16], [7.38, 7.24, 24.47], [7.64, 10.25, 25.68], [7.51, 13.14, 25.68], [-1.25, 2.78, 1.19], [3.69, 4.46, 1.52], [3.72, 4.38, 24.13], [-1.21, 2.72, 24.5], [-1.03, 5.62, 25.43], [1.4, 4.03, 25.71], [6.08, 2.78, 1.19], [11.02, 4.46, 1.52], [11.05, 4.38, 24.13], [6.12, 2.72, 24.5], [6.3, 5.62, 25.43], [8.72, 4.03, 25.71], [3.64, 7.35, 1.19], [8.58, 9.03, 1.52], [8.61, 8.95, 24.13], [3.68, 7.29, 24.5], [3.85, 10.19, 25.43], [6.28, 8.6, 25.71], [-0.12, 1.53, 2.19], [2.42, 7.7, 2.74], [2.38, 4.81, 3.24], [-0.06, 6.39, 3.87], [-0.03, 3.47, 4.37], [-0.04, 0.5, 4.98], [2.4, 6.71, 5.54], [2.41, 3.78, 6.07], [-0.06, 5.41, 6.67], [-0.06, 2.48, 7.2], [2.39, 8.67, 7.77], [2.38, 5.72, 8.37], [2.42, 2.78, 8.88], [-0.06, 4.38, 9.54], [-0.06, 1.5, 10.0], [2.34, 7.76, 10.65], [2.23, 4.73, 11.21], [-0.05, 6.45, 11.57], [-0.23, 3.46, 12.78], [-0.23, 0.56, 12.79], [-0.01, 6.31, 14.11], [2.44, 4.79, 14.4], [2.56, 7.66, 15.14], [0.01, 1.44, 15.65], [0.06, 4.34, 16.13], [2.52, 2.79, 16.81], [2.48, 5.67, 17.31], [2.47, 8.63, 17.93], [0.04, 2.43, 18.47], [0.04, 5.36, 19.01], [2.5, 3.72, 19.61], [2.49, 6.66, 20.12], [0.05, 0.46, 20.71], [0.06, 3.39, 21.29], [0.02, 6.32, 21.8], [2.49, 4.75, 22.46], [2.49, 7.63, 22.93], [0.02, 1.45, 23.61], [7.21, 1.52, 2.18], [9.74, 7.7, 2.74], [9.7, 4.81, 3.24], [7.26, 6.39, 3.87], [7.31, 3.47, 4.36], [7.3, 0.5, 4.98], [9.74, 6.71, 5.54], [9.74, 3.78, 6.08], [7.26, 5.41, 6.67], [7.27, 2.48, 7.21], [9.72, 8.7, 7.8], [9.72, 5.72, 8.38], [9.73, 2.79, 8.86], [7.31, 4.4, 9.5], [7.28, 1.5, 10.04], [9.81, 7.66, 10.61], [9.57, 4.77, 11.3], [7.18, 6.34, 11.54], [6.7, 3.46, 12.82], [7.16, 0.61, 12.85], [7.44, 6.55, 14.04], [9.59, 4.74, 14.33], [9.87, 7.66, 14.98], [7.41, 1.48, 15.68], [7.47, 4.34, 16.26], [9.88, 2.76, 16.78], [9.82, 5.7, 17.27], [9.81, 8.63, 17.89], [7.37, 2.42, 18.49], [7.36, 5.38, 19.01], [9.83, 3.74, 19.59], [9.83, 6.66, 20.12], [7.37, 0.45, 20.71], [7.4, 3.38, 21.3], [7.36, 6.32, 21.79], [9.82, 4.74, 22.46], [9.82, 7.63, 22.92], [7.36, 1.46, 23.61], [4.77, 6.1, 2.18], [7.3, 12.28, 2.74], [7.26, 9.38, 3.24], [4.82, 10.96, 3.87], [4.86, 8.05, 4.36], [4.85, 5.08, 4.97], [7.3, 11.28, 5.54], [7.3, 8.35, 6.09], [4.83, 9.99, 6.68], [4.84, 7.06, 7.18], [7.25, 13.24, 7.77], [7.27, 10.28, 8.38], [7.32, 7.38, 8.9], [4.85, 8.94, 9.51], [4.85, 6.09, 9.9], [7.34, 12.26, 10.52], [7.16, 9.37, 11.29], [4.73, 10.84, 11.55], [4.9, 8.13, 13.46], [4.71, 5.5, 12.65], [4.8, 10.89, 14.17], [7.31, 9.39, 14.43], [7.42, 12.1, 15.21], [4.92, 5.98, 15.63], [4.93, 8.97, 16.2], [7.36, 7.33, 16.73], [7.38, 10.25, 17.36], [7.39, 13.23, 17.9], [4.93, 7.0, 18.46], [4.9, 9.93, 19.03], [7.4, 8.3, 19.61], [7.38, 11.23, 20.12], [4.94, 5.03, 20.72], [4.94, 7.96, 21.3], [4.91, 10.89, 21.8], [7.38, 9.31, 22.46], [7.37, 12.2, 22.92], [4.91, 6.02, 23.61], [1.2, 6.06, 2.14], [1.18, 3.13, 2.72], [-1.24, 4.78, 3.25], [3.64, 6.39, 3.84], [3.62, 3.46, 4.41], [1.18, 5.09, 4.96], [1.16, 2.15, 5.54], [-1.27, 3.78, 6.09], [3.61, 5.41, 6.66], [1.18, 7.04, 7.2], [1.17, 4.09, 7.79], [1.17, 1.16, 8.34], [-1.3, 2.8, 8.91], [3.59, 4.41, 9.47], [1.16, 6.05, 10.03], [1.15, 3.1, 10.64], [-1.29, 4.73, 11.26], [1.1, 5.11, 12.82], [3.68, 6.47, 14.03], [-1.2, 4.72, 14.4], [1.26, 3.11, 15.07], [1.29, 6.01, 15.61], [3.7, 4.39, 16.19], [-1.2, 2.77, 16.74], [-1.15, 5.69, 17.34], [1.26, 4.06, 17.89], [1.28, 6.99, 18.47], [3.71, 5.36, 19.01], [-1.18, 3.73, 19.59], [1.26, 2.1, 20.13], [1.28, 5.03, 20.72], [1.26, 7.97, 21.26], [3.72, 6.33, 21.84], [-1.17, 4.7, 22.42], [1.27, 3.06, 22.94], [1.29, 5.99, 23.53], [8.53, 6.06, 2.15], [8.51, 3.13, 2.71], [6.09, 4.78, 3.25], [10.97, 6.39, 3.85], [10.95, 3.46, 4.41], [8.51, 5.1, 4.96], [8.5, 2.15, 5.54], [6.07, 3.78, 6.08], [10.95, 5.41, 6.67], [8.52, 7.04, 7.21], [8.51, 4.1, 7.77], [8.51, 1.16, 8.35], [6.05, 2.8, 8.9], [10.92, 4.42, 9.5], [8.5, 6.07, 10.04], [8.49, 3.12, 10.58], [5.99, 4.75, 11.15], [10.95, 6.39, 11.6], [10.78, 3.5, 12.51], [8.25, 5.07, 12.84], [11.03, 6.37, 14.06], [4.9, 4.03, 13.69], [8.61, 3.09, 15.09], [8.59, 6.03, 15.61], [11.01, 4.39, 16.18], [6.19, 2.75, 16.82], [6.16, 5.69, 17.32], [8.61, 4.06, 17.89], [8.59, 7.0, 18.44], [11.04, 5.37, 19.0], [6.16, 3.73, 19.6], [8.6, 2.09, 20.15], [8.6, 5.03, 20.71], [8.59, 7.96, 21.26], [11.05, 6.33, 21.84], [6.16, 4.7, 22.42], [8.6, 3.06, 22.94], [8.62, 5.99, 23.53], [6.09, 10.64, 2.15], [6.06, 7.7, 2.71], [3.64, 9.35, 3.25], [8.52, 10.96, 3.85], [8.5, 8.03, 4.41], [6.06, 9.66, 4.97], [6.06, 6.73, 5.53], [3.62, 8.36, 6.08], [8.51, 9.98, 6.67], [6.07, 11.6, 7.21], [6.06, 8.67, 7.78], [6.07, 5.73, 8.32], [3.58, 7.38, 8.89], [8.5, 9.0, 9.52], [6.06, 10.61, 10.04], [6.05, 7.69, 10.58], [3.54, 9.3, 11.21], [8.5, 11.0, 11.61], [8.42, 8.1, 13.12], [5.99, 9.83, 12.87], [8.64, 10.94, 14.13], [3.6, 9.31, 14.48], [6.12, 7.72, 15.05], [6.14, 10.6, 15.69], [8.59, 8.96, 16.18], [3.72, 7.32, 16.76], [3.7, 10.27, 17.35], [6.16, 8.62, 17.9], [6.16, 11.57, 18.48], [8.61, 9.93, 19.03], [3.71, 8.29, 19.6], [6.14, 6.67, 20.13], [6.16, 9.6, 20.72], [6.15, 12.54, 21.27], [8.61, 10.9, 21.84], [3.72, 9.27, 22.42], [6.15, 7.63, 22.94], [6.18, 10.56, 23.53], [3.49, 6.34, 11.4]]}, "run_times": ["search for forms and paths on the learned potential PET-MAD (263 atoms): 10,699 s on 16 vCPUs (Intel Xeon).", "r²SCAN relaxations of forms, paths and saddles in the DFT code, 24 runs (263 atoms): 26 to 287 s each on one H100.", "force constants on the learned potential PET-MAD, from which DFT's optimiser starts, 19 runs (263 atoms): 104 to 548 s each on 8 vCPUs (AMD EPYC, Intel Xeon).", "search for forms and paths on the learned potential PET-MAD, 16 runs (127 to 263 atoms): 2 to 3,719 s each on 8 vCPUs (AMD EPYC, Intel Xeon).", "r²SCAN single point, with a search for lower electronic states, in the DFT code, 12 runs (263 to 264 atoms): 88 to 150 s each on one H100.", "PBEsol stresses of the perfect crystal, for its lattice, in the DFT code (2 atoms): 5 s on 16 vCPUs (AMD EPYC).", "PBEsol single point, with a search for lower electronic states, in the DFT code, 5 runs (263 to 264 atoms): 40 to 49 s each on one H100.", "RPBE stresses of the perfect crystal, for its lattice, in the DFT code (2 atoms): 5 s on 16 vCPUs (AMD EPYC).", "RPBE single point, with a search for lower electronic states, in the DFT code, 5 runs (263 to 264 atoms): 38 to 46 s each on one H100.", "r²SCAN relaxations of forms, paths and saddles in the DFT code, 5 runs (127 atoms): 209 to 949 s each on 8 vCPUs (AMD EPYC).", "r²SCAN single point, with a search for lower electronic states, in the DFT code, 6 runs (127 atoms): 27 to 42 s each on one H200.", "PBEsol single point, with a search for lower electronic states, in the DFT code, 3 runs (127 atoms): 20 to 25 s each on one H200.", "RPBE single point, with a search for lower electronic states, in the DFT code, 3 runs (127 atoms): 20 to 25 s each on one H200.", "r²SCAN single point, with a search for lower electronic states, in the DFT code (128 atoms): 276 s on 16 vCPUs (AMD EPYC).", "PBEsol single point, with a search for lower electronic states, in the DFT code (128 atoms): 163 s on 16 vCPUs (AMD EPYC).", "RPBE single point, with a search for lower electronic states, in the DFT code (128 atoms): 169 s on 16 vCPUs (AMD EPYC)."]}